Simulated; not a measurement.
{"formula": "Au3In2", "space_group": "P-3m1", "property": "thermal expansion", "method": {"name": "harmonic phonons by finite displacements in r²SCAN", "program": "Our DFT code for the forces and phonopy 4.13 for the interpolation, with our own scripts for the force constants and sums", "known_error": "In our tests of r²SCAN, 11 of 136 crystals with a measured structure had an imaginary mode, and in 7 crystals whose lowest mode was at 20i to 73i cm⁻¹, VASP's lay within 9 cm⁻¹ of it."}, "notes": ["The electrons are smeared by 0.15 eV, which weakens any anomaly that comes from the Fermi surface.", "In a metal an imaginary mode can depend on the functional: in our test on a compound without moments, one of about 70i cm⁻¹ in r²SCAN was a real 75 in PBEsol.", "The k-points can move a metal's low modes far: in our tests a denser mesh raised one by half in one metal, and made a large imaginary one real in another.", "The values leave out spin–orbit coupling."], "caution": "Some of these results are doubtful; see the notes after them.", "values": {"mean_linear_expansion_at_300_K_1e-6_per_K": null}, "structure": {"cell": {"a": 4.62, "c": 5.736}, "sites": [["Au", "1a", 0, 0, 0], ["Au", "2d", "1/3", "2/3", 0.1939], ["In", "2d", "1/3", "2/3", 0.6787]], "relaxed_in": "r²SCAN", "starting_structure": "a calculated one from the Materials Project"}, "ground_state": {"method": "r²SCAN", "program": "our DFT code", "energy_above_hull_meV_per_atom": 7, "magnetic_order": "none"}, "notes_on_the_results": {"notes": ["No expansion was calculated, since the quasi-harmonic approximation needs every phonon to be real.", "The imaginary modes weren't calculated again with more k-points, although too few can make one where the bands are steep.", "There are imaginary modes at 1 of the 4 wavevectors that were calculated. The lowest calculated mode is 24i cm⁻¹ at L. It has 73% of its kinetic energy on Au and 27% on In, and moves the atoms mostly perpendicular to c. So the crystal, as calculated, would probably distort at 0 K, unless zero-point motion prevents it. Heat can make such a structure stable, which harmonic phonons can't show."]}, "run_times": {"this_property": ["Our DFT code, r²SCAN single point (5 atoms, 1,080 k-points): 11 s on 4 vCPUs (AMD EPYC).", "Our DFT code, r²SCAN single point, 22 runs: from 20 s (5 atoms, 1,080 k-points) to 70 s (10 atoms, 540 k-points) on 16 vCPUs, summing to 13 min.", "phonopy, phonon spectrum and thermal properties from given force constants (5 atoms): 1 s on 4 vCPUs (Intel Xeon).", "phonopy, phonon density of states from given force constants (5 atoms): 2 s on 4 vCPUs (Intel Xeon).", "Together these used 3.6 vCPU-hours."]}}